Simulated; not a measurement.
{"formula": "SrRu2GeP", "space_group": "I4mm", "property": "relaxed structure and formation energy", "method": {"name": "r²SCAN", "program": "dft", "known_error": "On compounds other than oxides and halides in our tests, it missed measured formation enthalpies by 0.06 eV per atom and volumes by 1.6% on average. Its competing phases and elements may have used one too. Put on one zero, their energies agreed within 0.13 meV per atom in nine of ten, but about one magnetic run in fifty ended in another state."}, "notes": ["A learned potential took the relaxation's first steps, and DFT finished it. No distortion of lower symmetry was looked for, except any that an order of spins or orbitals brings, so the crystal may be unstable against one.", "The hull is built from a list of measured and predicted phases of these elements, in the same method. Most of those were relaxed by a learned potential and then loosely by DFT, which in a few left the potential's cell as it was.", "In our tests the cohesive energies of 22 transition metals missed by 0.4 eV per atom on average, and a compound carries its elements' errors in proportion.", "The states at the Fermi level are averaged over about 0.1 eV.", "Our list of phases has no other structure of this formula, so none was compared."], "structure": {"cell": {"a": 4.168, "c": 10.617}, "sites": [["Sr", "2a", 0, 0, 0], ["Ru", "4b", 0, 0.5, 0.2417], ["Ge", "2a", 0, 0, 0.36], ["P", "2a", 0, 0, 0.6475]], "relaxed_in": "r²SCAN", "before_relaxation": {"source": "a calculated one from the Open Quantum Materials Database", "space_group": "I4mm", "cell": {"a": 4.194, "c": 10.642}, "sites": [["Sr", "2a", 0, 0, 0], ["Ru", "4b", 0, 0.5, 0.2414], ["Ge", "2a", 0, 0, 0.3612], ["P", "2a", 0, 0, 0.6459]]}}, "values": {"formation_energy_eV_per_atom": -0.806, "energy_above_hull_meV_per_atom": 0, "cohesive_energy_eV_per_atom": 5.14, "band_gap_eV": 0.0, "states_at_fermi_level_per_eV_per_atom": 0.42, "unenhanced_sommerfeld_coefficient_mJ_per_K2_per_mol_of_atoms": 1.0, "density_g_per_cm3": 7.08, "volume_Å3_per_atom": 18.44, "magnetic_order": "none", "dimensions_of_bonding": 3, "is_polar": true, "nearest_neighbours_Å": {"Ru–P": 2.31, "Ru–Ge": 2.43, "Sr–Ge": 3.3}, "neighbours": {"Sr": "4 Ge at 3.30 Å, 8 Ru (4 at 3.31 and 4 at 3.44 Å) and 4 P at 3.34 Å [1 more P at 3.74 Å]", "Ru": "2 P at 2.31 Å, 2 Ge at 2.43 Å, 4 Ru at 2.95 Å and 4 Sr (2 at 3.31 and 2 at 3.44 Å)", "Ge": "4 Ru at 2.43 Å, 1 P at 3.05 Å and 4 Sr at 3.30 Å [1 more Sr at 3.82 Å]", "P": "4 Ru at 2.31 Å, 1 Ge at 3.05 Å and 4 Sr at 3.34 Å"}, "lowest_mixture_of_other_formulas": [{"formula": "SrRu2P2", "space_group": "I4/mmm", "share_of_atoms": 0.5, "formation_energy_eV_per_atom": -1.045, "structure_is_from": "the Materials Project"}, {"formula": "SrRu2Ge2", "space_group": "Fddd", "share_of_atoms": 0.5, "formation_energy_eV_per_atom": -0.55, "structure_is_by_analogy": true}], "energy_above_that_mixture_meV_per_atom": -8}, "notes_on_the_results": {"notes": ["Through its 4 P, Sr shares edges with 4 Sr, and corners with 4 Sr (Sr–P–Sr 124°). That count leaves out Ru and Ge.", "The formation energy is relative to fcc Sr (ferromagnetic in r²SCAN, unlike the real metal; the moments lower that metal by about 8 meV per Sr atom), hcp Ru, diamond Ge and black P (measured enthalpies usually start from red P or else from white P, which lies higher).", "The relaxed crystal is itself among the listed phases, one from OQMD.", "No lower state came from starting with parallel spins."]}, "run_times": {"relaxation_and_ground_state": ["The learned potential PET-MAD, first guess at the structure, which DFT may not use (5 atoms): 11 s on 4 vCPUs (AMD EPYC).", "r²SCAN single point, 5 runs (5 atoms): from 8 s (400 k-points, light settings) to 16 s (972 k-points) on 4 vCPUs (AMD EPYC), summing to 59 s.", "r²SCAN relaxation (5 atoms, 400 k-points, 6 steps): 17 s on 4 vCPUs (AMD EPYC).", "r²SCAN single point with band energies (5 atoms, 512 k-points, bands at 210 k-points): 27 s on 4 vCPUs (AMD EPYC).", "Together these used 7.6 vCPU-minutes."]}}